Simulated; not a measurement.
{"formula": "BiNpO4(OH)2", "space_group": "P-1", "property": "spin–orbit splittings at the band edges", "method": {"name": "r²SCAN with spin–orbit coupling", "program": "dft", "known_error": "In our tests on 11 semiconductors with no atom heavier than tellurium, r²SCAN's split-off energies were typically 5% under the measured ones (in Carrier and Wei, arXiv:cond-mat/0403409), while its gaps are usually too narrow, and its spin splittings have had only one test against measurement (Sakano et al., arXiv:1205.3005)."}, "notes": ["The bands, and so the gap, were made self-consistent with spin–orbit coupling, with no atom moved.", "The crystal has an inversion, which with time reversal keeps every level twofold, so no band's spins are split.", "Coordinates of k are in the reciprocal axes of the conventional cell.", "The remaining notes are on the crystal's structure and ground state.", "Where empty 5f levels set the gap, that in r²SCAN can be far narrower than a hybrid functional's, and we haven't tested it against measurement.", "With spin–orbit coupling a gap in r²SCAN is usually too narrow, so it needn't be nearer the real one than the gap without."], "values": {"r²SCAN_gap_without_the_coupling_eV": 0.9, "r²SCAN_gap_with_the_coupling_eV": 0.73, "valence_top_at": "zone-boundary point k = (0.5, 0.5, 0.5)", "conduction_bottom_at": "zone-boundary point k = (0, 0.5, 0.5)", "valence_spin_splitting_meV": 0, "valence_spin_splitting_coefficient_α_eV_Å": 0, "conduction_spin_splitting_meV": 0, "conduction_spin_splitting_coefficient_α_eV_Å": 0}, "structure": {"cell": {"a": 5.141, "b": 5.314, "c": 5.985, "alpha": 63.56, "beta": 68.2, "gamma": 64.37}, "sites": [["Bi", "1a", 0, 0, 0], ["Np", "1h", 0.5, 0.5, 0.5], ["O", "2i", 0.0842, 0.7395, 0.7409], ["O", "2i", 0.2735, 0.5634, 0.2781], ["O", "2i", 0.4172, 0.1382, 0.7213], ["H", "2i", 0.0988, 0.2624, 0.2697]], "relaxed_in": "r²SCAN", "starting_structure": "a calculated one from the Alexandria database"}, "ground_state": {"method": "r²SCAN", "program": "dft", "energy_above_hull_meV_per_atom": 75, "magnetic_order": "none"}, "notes_on_the_results": {"notes": ["Without the coupling, the conduction edge at the zone-boundary point k = (0.5, 0.5, 0) has three levels within 692 meV. With it, the second pair of levels there lies 732 meV higher than the first, and the third 942 meV higher. The closest fit to one threefold level has a split-off energy of 541 meV. That doesn't count as a value, since they may be unrelated f levels of Np.", "Without the coupling, the valence edge isn't a threefold level that lies clear of the other bands, so it gets no split-off energy."]}, "run_times": {"this_property": ["r²SCAN+SOC single point with band energies (10 atoms, 144 k-points, with a search for the band edges over many further k-points): 47 s on 16 vCPUs (AMD EPYC)."]}}